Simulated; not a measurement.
{"fragment": "CH3I", "formula": "CH3I", "face": "δ-Ni₂Si(100)", "about": "Part of a network of reactions for the thermal atomic layer deposition of Ni2Si on itself. The slab was cut from the crystal at rev-vdW-DF2's lattice (a = 5.016, b = 3.715, c = 7.040 Å), and is 6.9 Å thick, with its lowest 44% of atoms held and Ni outermost. In rev-vdW-DF2 it had the lowest surface energy, by only 1 to 3%, of 57 endings of 9 low-index faces that aren't polar, each in its smallest cell, at chemical potentials midway between those of the film's equilibria with its two neighbouring solids. In rev-vdW-DF2's tests of this slab with Cl, CO and an adatom, a finer k-mesh than the energies' moved an energy of adsorption by up to 0.007 eV (0.5%), a wider cell (where the site was the same) by 0.009 eV (0.7%), and more held layers by 0.07 eV (5.0%), where the percentages are of those energies' mean size. The film is taken to be this form of the crystal, though it may grow in another, or be amorphous.", "method": "Plane-wave PAW DFT. rev-vdW-DF2 made the structures and vibrations, from starts that learned potentials proposed, and r²SCAN+rVV10, optB88-vdW and RPBE are single points on those structures. optB88-vdW is close kin to rev-vdW-DF2, so their agreement shows little, and RPBE has no dispersion, so it binds large fragments too weakly. A star marks what is adsorbed. Each fragment is alone in its cell on a clean face, where a film that grows is crowded and rough. Energies are electronic, with no zero-point energy unless they say so. The slab is Ni48Si24, with its lowest 32 atoms held, in a cell of 1.05 nm² by 25 Å, with a dipole correction. Its k-mesh is 2×2 shifted for structures and 3×3 for energies, which are extrapolated from a Gaussian smearing of 0.2 eV. Each energy had a search for lower electronic states. rev-vdW-DF2's also tested for a magnet, and the other methods have spin only where it found one. Free molecules and solids were relaxed in rev-vdW-DF2 too, in cells and meshes of their own, and each method has one cutoff for them and the slab. Atoms count as bonded within 1.22 times the sum of their covalent radii plus 0.1 Å, and hollows of different stacking aren't told apart. Wavenumbers are with the slab held still, so by the reduced mass the stretch of a bond to one of its atoms is too low, by up to about half where that atom is much the lighter.", "search": "The learned potential PET-MAD relaxed 40 starts, which were made by docking it at random sites. It then tried 16 changes to the lowest. Another learned potential relaxed 96 more starts. DFT relaxed 5 of the proposed structures.", "known_errors": ["Against 9 binding energies of H, O and small molecules on Ru, Rh and Ir, derived from measurements, the mean absolute error was 0.33 eV (29% of the mean size) in rev-vdW-DF2, 0.49 (43%) in r²SCAN+rVV10, 0.33 (29%) in optB88-vdW and 0.29 (25%) in RPBE. In rev-vdW-DF2, all of them were too strong. RPBE's error is mostly that of NH₃ and two alkanes, which it binds too weakly or not at all. In rev-vdW-DF2, 7 differences between them of over 0.2 eV (0.61 on average) were 25% off, and 100% had the right sign. So rev-vdW-DF2 missed our pass mark (0.2 eV and 25%, with differences under 50% off and 85% right in sign). Trends between faces are barely tested. No measured case had a halogen, a precursor or a large ligand, or was on Mo or a compound.", "A random 75 early fragments were searched again, about three times as hard and from another seed. In rev-vdW-DF2 that found a state over 0.1 eV lower (3% of a mean formation energy) in 6 of them, by at most 0.8 eV. The larger ones among them had had about 50 to 65 starts on PET-MAD, where later ones have 112."], "adsorption_energy_eV": {"reaction": "CH3I(g) → CH3I*", "rev-vdW-DF2": -1.15, "r²SCAN+rVV10": -1.31, "optB88-vdW": -1.11, "RPBE": -0.43, "range": "0.88 eV, 88% of their mean size (0.20 eV without RPBE)", "signs": "agree"}, "formation_energy_eV": {"reaction": "CH4(g) + HI(g) → CH3I* + H2(g)", "rev-vdW-DF2": -0.49, "r²SCAN+rVV10": -0.57, "optB88-vdW": -0.48, "RPBE": 0.31, "range": "0.88 eV, 190% of their mean size (0.09 eV without RPBE)", "signs": "differ, but only by RPBE's"}, "desorption": {"about": "Whole, by detailed balance with an ideal gas, assuming that every collision sticks with no barrier, on 15 sites a nm². It may react sooner. The adsorbate's atoms vibrate harmonically on a rigid slab, with imaginary modes and those under 50 cm⁻¹ raised to that, which understates the entropy of what is loosely bound.", "°C": [200, 300, 400], "rev-vdW-DF2_zero_point_change_on_adsorbing_eV": 0.02, "free_energy_of_adsorption_at_10_Pa_eV": {"rev-vdW-DF2": [0.01, 0.24, 0.47], "r²SCAN+rVV10": [-0.14, 0.09, 0.31], "optB88-vdW": [0.05, 0.28, 0.51], "RPBE": [0.73, 0.96, 1.19]}, "log10_rate_constant_per_s": {"rev-vdW-DF2": [4.0, 5.9, 7.3], "r²SCAN+rVV10": [2.3, 4.5, 6.1], "optB88-vdW": [4.4, 6.2, 7.5], "RPBE": [11.7, 12.3, 12.7], "range": [9.4, 7.8, 6.6], "range_without_RPBE": [2.1, 1.7, 1.4]}}, "in_rev-vdW-DF2": {"bonded": "I to 2 Ni", "bonds_to_the_slab_Å": {"I5–Ni(s)": [2.58, 2.58]}, "own_bonds_Å": {"C1–H2": 1.1, "C1–H3": 1.09, "C1–H4": 1.09, "C1–I5": 2.19}, "bader_charge_e": 0.17, "bader_charges_e": {"C1": -0.18, "H2": 0.07, "H3": 0.06, "H4": 0.06, "I5": 0.17}, "work_function_eV": {"clean": 4.95, "with_it": 4.09}, "d_band_centre_of_the_bonded_atoms_when_clean_eV": -1.34, "largest_move_of_a_slab_atom_Å": 0.38, "wavenumbers_cm-1": "48 60 87 94 120 128 440 832 842 1197 1393 1393 2968 3088 3108", "poses_and_their_eV_above_it_on_the_structures_mesh": [["I to 2 Ni", 0.0], ["I to 2 Ni", 0.04], ["I to 1 Ni", 0.09]], "structure_Å": "C1 0.00 0.00 2.74; H2 -0.44 -0.46 1.85; H3 -0.74 0.55 3.34; H4 0.59 -0.71 3.33; I5 1.41 1.49 1.98; Ni(s) 2.70 0.37 0.05; Ni(s) 0.22 2.72 0.05"}, "run_times": ["a search for a fragment's poses with the learned potential PET-MAD (77 atoms): 181 s on 16 vCPUs (AMD EPYC).", "relaxations with a learned potential, and not DFT (77 atoms): 14 s on one shared H100.", "rev-vdW-DF2 relaxation of a slab, 6 runs (72 to 77 atoms): 23 to 512 s each on 16 vCPUs (AMD EPYC, Intel Xeon).", "rev-vdW-DF2 single point on a slab, with a search for lower electronic states, 3 runs (72 to 77 atoms): 17 to 251 s each on 16 vCPUs (AMD EPYC).", "r²SCAN+rVV10 single point on a slab, with a search for lower electronic states, 2 runs (72 to 77 atoms): 100 to 439 s each on 16 vCPUs (AMD EPYC, Intel Xeon).", "optB88-vdW single point on a slab, with a search for lower electronic states, 2 runs (72 to 77 atoms): 37 to 42 s each on 16 vCPUs (AMD EPYC).", "RPBE single point on a slab, with a search for lower electronic states, 2 runs (72 to 77 atoms): 30 to 107 s each on 16 vCPUs (AMD EPYC, Intel Xeon).", "rev-vdW-DF2 force constants of an adsorbate by finite differences in the DFT code (77 atoms): 385 s on 16 vCPUs (AMD EPYC)."]}